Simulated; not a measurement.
{"formula": "ZrCoCuAl", "space_group": "F-43m", "property": "altermagnetism and spin splitting", "method": {"name": "r²SCAN", "program": "dft", "known_error": "Its classing of a given order agreed with a second analysis for all 137 antiferromagnets in our tests, so it is as sure as the calculated order and structure."}, "notes": ["In the calculated order, spins are opposed in half of the Co–Co pairs at 4.36 Å and in all at 6.17 Å. The real crystal's pattern can be another.", "The remaining notes are on the crystal's structure and ground state.", "r²SCAN puts the magnetic metals Cr, Fe and Co too low in energy beside many of their compounds, so one that has been made can seem unstable, most of all where that element is among its competing phases.", "r²SCAN can give a metal moments that are too large, or that the real one lacks, and can choose the wrong order."], "caution": "The crystal's structure or ground state is in some doubt; see the notes after the results.", "values": {"is_altermagnet": false, "largest_spin_moment_within_a_sphere_μB": 1.46}, "structure": {"cell": {"a": 6.166}, "sites": [["Zr", "4a", 0, 0, 0], ["Co", "4c", 0.25, 0.25, 0.25], ["Cu", "4d", 0.75, 0.75, 0.75], ["Al", "4b", 0.5, 0.5, 0.5]], "relaxed_in": "r²SCAN", "starting_structure": "a calculated one from the Open Quantum Materials Database"}, "ground_state": {"method": "r²SCAN", "program": "dft", "energy_above_hull_meV_per_atom": 51, "magnetic_order": "antiferromagnetic"}, "notes_on_the_results": {"notes": ["It isn't an altermagnet, since a translation takes one spin's atoms to the other's, which makes the two spins' bands the same at every k-point. None of the orders that were searched is one.", "The remaining notes are on the crystal's structure and ground state.", "In its magnetic order, a distortion strains the crystal by up to 0.4% and shifts atoms by up to 0.02 Å, which is averaged out in the structure that is given."]}}